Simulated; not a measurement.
{"formula": "BaGe2F6", "space_group": "C2/c", "property": "spin–orbit splittings at the band edges", "method": {"name": "r²SCAN with spin–orbit coupling", "program": "dft", "known_error": "In our tests on 11 semiconductors with no atom heavier than tellurium, r²SCAN's split-off energies were typically 5% under the measured ones (in Carrier and Wei, arXiv:cond-mat/0403409), while its gaps are usually too narrow, and its spin splittings have had only one test against measurement (Sakano et al., arXiv:1205.3005)."}, "notes": ["The bands, and so the gap, were made self-consistent with spin–orbit coupling, with no atom moved.", "The crystal has an inversion, which with time reversal keeps every level twofold, so no band's spins are split.", "The remaining notes are on the crystal's structure and ground state.", "The gap of a halide in r²SCAN is typically 25 to 35% too narrow, by our tests."], "structure": {"cell": {"a": 11.39, "b": 9.352, "c": 7.4, "beta": 130.69}, "sites": [["Ba", "4e", 0, 0.1603, 0.25], ["Ge", "8f", 0.1733, 0.4115, 0.8318], ["F", "8f", 0.1209, 0.0748, 0.0394], ["F", "8f", 0.1893, 0.3947, 0.4345], ["F", "8f", 0.2439, 0.3528, 0.1241]], "relaxed_in": "r²SCAN", "starting_structure": "a calculated one from the Alexandria database"}, "values": {"r²SCAN_gap_without_the_coupling_eV": 4.65, "r²SCAN_gap_with_the_coupling_eV": 4.65, "valence_top_at": "Γ", "conduction_bottom_at": "Γ", "valence_spin_splitting_meV": 0, "valence_spin_splitting_coefficient_α_eV_Å": 0, "conduction_spin_splitting_meV": 0, "conduction_spin_splitting_coefficient_α_eV_Å": 0}, "ground_state": {"method": "r²SCAN", "program": "dft", "energy_above_hull_meV_per_atom": 103, "magnetic_order": "none"}, "notes_on_the_results": {"notes": ["Without the coupling, neither edge is a threefold level that lies clear of the other bands, so no split-off energy is given.", "The remaining notes are on the crystal's structure and ground state.", "Another structure of this formula, one from Alexandria in space group C2/c too but with its atoms arranged differently, lies 42 meV per atom below the crystal."]}, "run_times": {"this_property": ["r²SCAN+SOC single point with band energies (18 atoms, 3×3×3 k-mesh, with a search for the band edges over many further k-points): 14 s on 16 vCPUs (AMD EPYC)."]}}